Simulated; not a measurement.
{"formula": "Co2RhIr", "space_group": "P4mm", "property": "band gap", "method": {"name": "HSE06, without phonons or spin–orbit coupling", "program": "dft", "known_error": "In our tests HSE06 closed several narrow gaps, of up to 0.3 eV, and an optical one of 0.75 eV. A zero can also be false where the real crystal has a lower symmetry."}, "notes": ["The remaining notes are on the crystal's structure and ground state.", "r²SCAN puts the magnetic metals Cr, Fe and Co too low in energy beside many of their compounds, so one that has been made can seem unstable, most of all where that element is among its competing phases.", "r²SCAN can give a metal moments that are too large, or that the real one lacks, and can choose the wrong order."], "structure": {"cell": {"a": 2.7, "c": 6.9}, "sites": [["Co", "1a", 0, 0, 0], ["Co", "1b", 0.5, 0.5, 0.2138], ["Rh", "1a", 0, 0, 0.4684], ["Ir", "1b", 0.5, 0.5, 0.7446]], "relaxed_in": "r²SCAN", "starting_structure": "a calculated one from the Alexandria database"}, "values": {"band_gap_eV": 0.0}, "ground_state": {"method": "r²SCAN", "program": "dft", "energy_above_hull_meV_per_atom": 66, "band_gap_eV": 0.0, "band_gap_with_spin_orbit_eV": 0.0, "magnetic_order": "antiferromagnetic"}, "notes_on_the_results": {"notes": ["The remaining notes are on the crystal's structure and ground state.", "Another structure of this formula, one built by analogy with a form of Mn₂RhIr, in space group Fm-3m, lies 11 meV per atom below the crystal."]}, "run_times": {"this_property": ["HSE06 single point with band energies (8 atoms, 162 k-points, bands at 10 k-points, spin-polarised): 49 s on 16 vCPUs (Intel Xeon).", "HSE06 single point (8 atoms, 162 k-points, spin-polarised): 20 s on 16 vCPUs (Intel Xeon).", "Together these used 18 vCPU-minutes."]}}